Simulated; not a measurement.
{"formula": "Rb2HgHfI6", "space_group": "R-3", "property": "electric field gradients and quadrupole couplings", "method": {"name": "r²SCAN+rVV10", "program": "dft", "known_error": "These runs use's own PAW data, which differ from the ground state's."}, "notes": ["The gradients are for atoms at rest. Vzz is the tensor's principal value of largest size. A coupling is the size of eQVzz/h, for the isotope's tabulated quadrupole moment Q (Stone, IAEA, INDC(NDS)-0833, 2021).", "Spin–orbit coupling is left out, which can move the gradients at and beside Hg, Hf and I. In our tests it moved some heavy elements' by next to nothing, and Bi's in Bi₂Se₃ by over half.", "We haven't compared a gradient at Hg with measurement, so the known error doesn't cover it.", "The remaining notes are on the crystal's structure and ground state.", "The gap of a halide in r²SCAN+rVV10 is typically 25 to 35% too narrow, by our tests.", "With spin–orbit coupling a gap in r²SCAN+rVV10 is usually too narrow, so it needn't be nearer the real one than the gap without."], "values": {"sites": {"Rb": {"Vzz_1e21_V_per_m2": 0.48, "asymmetry": 0.0, "isotope": "87Rb", "quadrupole_coupling_size_MHz": 1.55, "highest_NQR_line_MHz": 0.776}, "Hg": {"Vzz_1e21_V_per_m2": 7.99, "asymmetry": 0.0, "Vzz_axis": "along c (towards a neighbouring Rb)", "isotope": "201Hg", "quadrupole_coupling_size_MHz": 74.8, "highest_NQR_line_MHz": 37.4}, "Hf": {"Vzz_1e21_V_per_m2": 1.84, "asymmetry": 0.0, "isotope": "177Hf", "quadrupole_coupling_size_MHz": 150, "highest_NQR_line_MHz": 32.0}, "I": {"Vzz_1e21_V_per_m2": 23.1, "asymmetry": 0.21, "isotope": "127I", "quadrupole_coupling_size_MHz": 384, "highest_NQR_line_MHz": 114}}}, "structure": {"cell": {"a": 9.243, "c": 17.469}, "sites": [["Rb", "6c", 0, 0, 0.2245], ["Hg", "3a", 0, 0, 0], ["Hf", "3b", 0, 0, 0.5], ["I", "18f", 0.035, 0.2686, 0.5929]], "relaxed_in": "r²SCAN+rVV10", "starting_structure": "a calculated one from the Alexandria database"}, "ground_state": {"method": "r²SCAN+rVV10", "program": "dft", "energy_above_hull_meV_per_atom": 84, "magnetic_order": "none"}, "notes_on_the_results": {"notes": ["The remaining notes are on the crystal's structure and ground state.", "The crystal's relaxation began in space group R3 with 10 atoms in the primitive cell, and ended within 0.03 Å of the higher symmetry of space group R-3."]}, "run_times": {"this_property": ["r²SCAN+rVV10 single point with electric field gradients (10 atoms, 80 k-points): 65 s on 4 vCPUs (Intel Xeon)."]}}